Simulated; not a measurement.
{"formula": "Ge2BrF4", "space_group": "C2", "property": "refractive index and optical absorption", "method": {"name": "r²SCAN+rVV10 by independent particles, moved to HSE06's gap, without excitons, local fields, phonons or spin–orbit coupling", "program": "dft", "known_error": "In our tests on 54 crystals with direct gaps over 1.2 eV, it missed the refractive index measured below the gap by 3% on average, while Abbe numbers were about a quarter too high, and absorption near the edge was often only half the measured."}, "notes": ["Local fields would lower the index and the absorption most for light polarised perpendicular to its layers. In our tests on four layered semiconductors, that index less the one within the layers was 0.2 to 0.6 too high, so a large birefringence may be half the real one, and a small one many times too small or of the wrong sign.", "The onsets rest on HSE06's gap, which is too narrow in such halides, and leave out excitons, which lower a real edge and so take back part of that error. In our tests on five, that gap lay from 1.5 eV under the measured edge of absorption to 0.3 above it.", "Coordinates of k are in the reciprocal axes of the conventional cell.", "The remaining notes are on the crystal's structure and ground state.", "The gap of a halide in r²SCAN+rVV10 is typically 25 to 35% too narrow, by our tests."], "structure": {"cell": {"a": 13.882, "b": 5.362, "c": 6.988, "beta": 100.42}, "sites": [["Ge", "2a", 0, 0, 0], ["Ge", "2b", 0, 0.1599, 0.5], ["Ge", "4c", 0.1731, 0.5201, 0.3559], ["Br", "4c", 0.1337, 0.6867, 0.995], ["F", "4c", 0.0267, 0.9291, 0.33], ["F", "4c", 0.0303, 0.4092, 0.3363], ["F", "4c", 0.1231, 0.1753, 0.6213], ["F", "4c", 0.1942, 0.2241, 0.258]], "relaxed_in": "r²SCAN+rVV10", "starting_structure": "a calculated one from the Alexandria database"}, "values": {"refractive_index_at_long_wavelengths": 1.78, "electronic_permittivity": 3.16, "refractive_index_at_589_nm": 1.82, "refractive_index_at_589_nm_by_polarisation": {"along b": 1.8, "at 20° from a": 1.81, "at 31° from c": 1.86}, "birefringence_at_long_wavelengths": 0.046, "birefringence_at_589_nm": 0.054, "abbe_number": 26, "onset_of_direct_absorption_at_1_per_μm_eV": 4.84, "onset_above_band_gap_eV": 0.37, "onset_of_direct_absorption_at_10_per_μm_eV": 5.45, "direct_absorption_at_589_nm_per_μm": 0, "efficiency_of_an_ideal_solar_cell_0.5_μm_thick_by_direct_absorption_percent": 0.0}, "ground_state": {"method": "r²SCAN+rVV10", "program": "dft", "energy_above_hull_meV_per_atom": 53, "magnetic_order": "none"}, "notes_on_the_results": {"notes": ["Every transition is moved up by 0.76 eV, which makes the least direct gap 4.56 eV, as in HSE06. The band gap in HSE06 is 4.46 eV, and without phonons nothing is absorbed between the two.", "The transition across r²SCAN+rVV10's least direct gap, at the zone-boundary point k = (1, 0, −0.5), is weak: its Kane energy 2|p|²/m is 0.10 eV, as a mean over polarisations. The first transition at that point whose mean Kane energy is 1 eV or more lies 1.40 eV higher.", "Some polarisation reaches 1 per μm at 4.78 eV, and at 5.08 eV all of them do, a spread of 0.30 eV. The first polarisation lies nearly perpendicular to the ab plane and the last nearly perpendicular to the bc plane, 78° apart.", "Up to 12 eV, the mean ε₂, smoothed by 0.1 eV, has peaks of 6.9 at 6.2 eV, 3.6 at 7.8 eV and 2.4 at 10.5 eV.", "The remaining notes are on the crystal's structure and ground state.", "The crystal's relaxation began in space group P1 with 14 atoms in the primitive cell, and ended within 0.03 Å of the higher symmetry of space group C2."]}, "run_times": {"this_property": ["HSE06 single point with band energies (14 atoms, 24 k-points, bands at 6 k-points): 57 s on 16 vCPUs (Intel Xeon).", "r²SCAN+rVV10 single point with independent-particle optics (14 atoms, 80 k-points, 40-point k-mesh for the optics, 114 bands, k·p interpolation between the k-points): 46 s on 16 vCPUs (Intel Xeon).", "r²SCAN+rVV10 single point with independent-particle optics (14 atoms, 80 k-points, 1 k-point for the optics, 28 empty bands): 28 s on 16 vCPUs (Intel Xeon).", "Together these used 35 vCPU-minutes."]}}